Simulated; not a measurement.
{"formula": "AgIn(BF4)2", "space_group": "P-3", "property": "orbital make-up of the electronic states", "method": {"name": "r²SCAN, with Löwdin's projections of the states", "program": "our DFT code", "known_error": "In our tests on 61 crystals, our DFT code and VASP agreed within 0.05 eV on a centre and 1 point on a share nine times in ten, but another choice of orbitals often changes a share by 10 to 60% of itself, and typically moves a centre by 0.1 eV, or by 0.3 for an early metal's d and 0.7 for a metal's p."}, "notes": ["Our DFT code projects the states on free atoms' orbitals, made orthogonal by Löwdin's method, and our own script averages over energy, so counts and shares are approximate.", "A shell's centre is the mean energy of the middle 80% of its filled states, over all its element's atoms, and its marks are the means around their 10% and 90% points. Its count includes its share of the bonds, so a formally empty shell has one too.", "What a shell has below the lowest energy that is counted, as in the 2s bands of N, O and F, is left out, so its count can be short.", "Energies are from the valence-band top, and states are counted down to −12 eV, or −17 for In 5s. A shell may have gaps between its marks, so its centre is a mean and needn't be a level. Weight in a distant band can pull a mark far out, and the centre too.", "The shares of the highest filled and the lowest empty state are means over any states that are degenerate with them. Those within 0.3 eV can differ, since a flatter band nearby can outweigh that state.", "These states are calculated without spin–orbit coupling, which would split In 5p.", "The remaining notes are on the crystal's structure and ground state.", "r²SCAN puts Cu's and Ag's filled d levels too high, so such a compound's gap is typically 1 to 2 eV too narrow, and can close."], "caution": "Some of these results are doubtful; see the notes after them.", "structure": {"cell": {"a": 5.005, "c": 8.287}, "sites": [["Ag", "1a", 0, 0, 0], ["In", "1b", 0, 0, 0.5], ["B", "2d", "1/3", "2/3", 0.2515], ["F", "2d", "1/3", "2/3", 0.422], ["F", "6g", 0.0707, 0.3995, 0.1975]], "relaxed_in": "r²SCAN", "starting_structure": "a calculated one from the Alexandria database"}, "values": {"filled_shells": {"Ag 4d": {"electrons_per_atom": 10.0, "centre_eV": -0.43, "lower_mark_eV": -1.3, "upper_mark_eV": 0.0}, "In 5s": {"electrons_per_atom": 1.9, "centre_eV": -0.75, "lower_mark_eV": -4.4, "upper_mark_eV": -0.2}, "In 5p": {"electrons_per_atom": 0.3, "centre_eV": -4.43, "lower_mark_eV": -7.0, "upper_mark_eV": -2.9}, "B 2p": {"electrons_per_atom": 0.8, "centre_eV": -6.71, "lower_mark_eV": -6.9, "upper_mark_eV": -5.8}, "F 2p": {"electrons_per_atom": 5.5, "centre_eV": -4.5, "lower_mark_eV": -7.2, "upper_mark_eV": -2.9}}, "shares_within_0.3_eV_of_the_valence_band_top_percent": {"Ag 4d": 72, "In 5s": 15, "F 2p": 12, "the rest": 1}, "shares_within_0.3_eV_of_the_conduction_band_bottom_percent": {"In 5p": 37, "F 2p": 5, "B 2p": 2, "the rest": 56}, "shares_of_the_highest_filled_state_percent": {"Ag 4d": 79, "F 2p": 13, "In 5s": 7, "the rest": 1}, "shares_of_the_lowest_empty_state_percent": {"In 5p": 38, "F 2p": 4, "B 2p": 2, "the rest": 56}}, "ground_state": {"method": "r²SCAN", "program": "our DFT code", "energy_above_hull_meV_per_atom": 48, "magnetic_order": "none"}, "notes_on_the_results": {"notes": ["The rest of the states lies in shells that aren't named, such as most elements' outer s, or in no orbital, as between the atoms. At the conduction-band bottom it is so large that the named shells are a poor description. Most metals' empty p shells aren't projected on, so their neighbours' counts and shares take in part of that weight."]}, "run_times": {"this_property": ["Our DFT code, r²SCAN single point with density of states (12 atoms, 108 k-points, 1,183-point k-mesh for the density of states): 13 s on 16 vCPUs (AMD EPYC)."]}}